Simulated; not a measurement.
{"title": "BH₂* → BH* + H*, at the two atoms of one dimer (Si–BH₂ and Si–H) on Si(001)-2×1, strained by +3.0% in its plane", "sort": "decomposition of an adsorbed fragment", "process": "epitaxy on Si from the vapour, or its doping, pretreatment or contamination", "equation": "BH₂* → BH* + H*", "surface": "Si(001)-2×1, strained by +3.0% in its plane: rows of dimers, eight to a cell. It is clean but for the reacting site. The site is the two atoms of one dimer (Si and Si), of which the first bears BH₂ and the second H. In the equation, * marks a group on the surface.", "series": [{"series": "decomposition of an adsorbed fragment, as the strain changes (reaction: BH₂* → BH* + H*; crystal: Si; face: (001)-2×1; cover of the other sites: none; other atom's group: H; at the two atoms of one dimer (Si–BH₂ and Si–H))", "what_changes": "the strain", "here": "strained by +3.0% in its plane"}, {"series": "decomposition of an adsorbed fragment, as the reaction changes (crystal: Si; face: (001)-2×1; cover of the other sites: none; site: the two atoms of one dimer; other atom's group: H; strain: strained by +3.0% in its plane)", "what_changes": "the reaction", "here": "BH₂* → BH* + H*, at the two atoms of one dimer (Si–BH₂ and Si–H)"}], "method": {"slab": "The slab has 7 atomic layers, and was built, before its strain, at the bulk's r²SCAN+rVV10 lattice constants. Its lowest two layers are held, as is the underside's ending of H. The top's reconstruction and cover were chosen, and weren't tested against others. For this record DFT relaxed all but the 64 held atoms of the slab's 148 (BSi₁₁₂H₃₅), in a periodic cell of 15.84 by 15.84 Å at 90° (2.51 nm²) that is 22.5 Å high.", "dft": "Plane-wave PAW DFT in our DFT code, with a cutoff of 510 eV (around which the plane waves fade out), the single k-point (0.25, 0.25), Gaussian smearing of 0.02 eV and a dipole correction. Structures were converged on r²SCAN+rVV10's own forces, to 0.03 eV/Å unless a doubt says otherwise, by our optimiser, in which a learned potential only chooses the next point. Each energy is then a single point with a search for lower electronic states, magnetic ones included. The values in HSE06-D3(BJ), rev-vdW-DF2 and RPBE are such single points on r²SCAN+rVV10's structures, and not those methods' own minima or saddles. RPBE has no dispersion term, so can put a state that dispersion binds, as it does a large adsorbed molecule, far too high.", "search": "Paths were searched with the potential PET-MAD (PET-MAD-S 1.6, learned from r²SCAN without spin), with D3(BJ) added. From 13 choices of reacting atoms it relaxed 106 poses with the bonds half made, tried to climb from 16 of them to saddles, and drove the bonds from 26 other starts, and found 4 paths, repeats included. The choices were of these sorts: the group's H moves to a surface Si atom that is two bonds from its site, and its B atom bonds to a surface Si atom that is bonded to its site; the group's H moves to a surface Si atom that is two bonds from its site, and its B atom bonds to a surface Si atom that is two bonds from its site; the group's H moves to a surface Si atom that is two bonds from its site, and its B atom bonds to a surface Si atom that is three or more bonds from its site; the group's H moves to a surface Si atom that is three or more bonds from its site, and its B atom bonds to a surface Si atom that is bonded to its site; the group's H moves to a surface Si atom that is three or more bonds from its site, and its B atom bonds to a surface Si atom that is two bonds from its site; the group's H moves to a surface Si atom that is three or more bonds from its site, and its B atom bonds to a surface Si atom that is three or more bonds from its site. One of the lowest paths was then tried in DFT. Each saddle has a negative curvature in DFT, and was followed down on both sides. A lower path, or another reaction altogether, may exist.", "zero_point_terms": "They are harmonic, from the vibrations of 12 atoms at and around the reacting bonds, with all the others held. Each is for r²SCAN+rVV10's own states, and needn't suit a method whose value is between others.", "warnings": "The optimiser's points go through the program's interface for dynamics, which can warn of a trajectory's energy whenever the search jumps to an unrelated structure. A real change of electronic state at a given structure shows against its single point, and is then listed as a doubt."}, "known_errors": ["This sort of step missed our check against measurements. Against a barrier that we estimated from the measured lifetime of SiH₃ on Si(001) and an assumed prefactor, with zero-point terms added and the lowest of our mechanisms, r²SCAN+rVV10 was 0.34 eV too low (36% of its size). On the same structures the error was 0.34 eV (37%) in HSE06-D3(BJ), 0.53 eV (56%) in rev-vdW-DF2, 0.40 eV (43%) in RPBE.", "In 94 random steps of this kind, a second search with two to four times the tries found a path more than 0.1 eV lower, or one with no barrier, in 6, where barriers averaged 1.0 eV. Six slower ones hadn't ended, and neither search can find a mechanism that wasn't among its routes.", "On our structures, mostly of non-metals, VASP's single points repeated 133 of r²SCAN+rVV10's barriers to 0.008 eV on average (1% of their mean size), and 159 reaction energies to 0.012 eV (1%). A finer k-mesh moved such values by under 0.01 eV on average (under 1%), and by 0.17 eV at most.", "Energies are electronic ones, extrapolated to no smearing, with no zero-point, thermal or entropy terms and no spin–orbit coupling. They hold for this slab and coverage, and the slab's size wasn't varied for this case."], "doubts": ["Some of these results are doubtful; see the notes after them."], "reacting_bonds": {"site_and_mechanism": "the group's H moves to a surface Si atom that is three or more bonds from its site, and its B atom bonds to a surface Si atom that is two bonds from its site", "bonds_to_form": ["H147–Si10", "B146–Si15"], "bonds_to_break": ["B146–H147"]}, "outcome": "One saddle was found on the path.", "values": [{"quantity": "barrier"}, {"quantity": "reverse barrier"}, {"quantity": "reaction energy", "definition": "The energy of the path's end less that of the surface before the step. It's negative where the step releases energy. The product is the minimum in which this path ends, and may not be the lowest.", "eV": {"r²SCAN+rVV10": -0.74, "HSE06-D3(BJ)": -0.55}, "zero_point_term_to_add_eV": {"r²SCAN+rVV10": 0.01}}], "notes": ["A separate search over sites and conformers found no product of this equation alone that lies more than 0.05 eV below this path's.", "HSE06-D3(BJ)'s values are less sure, since the program warned of the surface before the step, the saddle and the path's end (dispersion reference change).", "rev-vdW-DF2's values are less sure, since the program warned of the path's end (changed order).", "RPBE's values are less sure, since the program warned of the path's end (changed order)."], "states": {"about": "All of these are r²SCAN+rVV10's, unless a key names another method. An atom's number is its place in the cell, and a bonded neighbour is any atom within about 1.3 times the sum of the covalent radii, which at a saddle can be a mere contact. Energies count from the surface before the step, with any arriving gas far away. An imaginary wavenumber is from DFT's curvature along a direction that the optimiser's model gave, so its size is a lower limit. Stiff vibrations are the harmonic ones above 1300 cm⁻¹, of the atoms around the reacting bonds alone. Bader's charges are left out where their basins were doubtful, and on a slab with covalent bonds between like atoms, where their signs can mislead. Löwdin's are on another scale, and are too positive by the electrons that their orbitals miss, as their mean shows. Atoms' moments are Hirshfeld's. A slab's gap and edges are those of the whole thin slab at its k-points, surface states and underside included, so they aren't the material's own. Those points omit Γ, so they can overstate even the slab's gap, and serve only to compare states. The dipole is the whole cell's, and is positive where its positive end is on top.", "in_order": [{"state": "the surface before the step", "is": "a minimum", "energy_eV": 0.0, "lengths_Å": {"H147–Si10": 4.17, "B146–Si15": 2.37, "B146–H147": 1.2}, "stiff_vibrations_per_cm": [2375, 2594], "bonded_neighbours_Å": {"Si10": "Si9 2.32, Si22 2.39, Si26 2.40", "Si15": "B146 2.37, Si27 2.38, Si16 2.38, Si31 2.43", "B146": "H147 1.20, H148 1.22, Si11 2.03, Si27 2.13, Si15 2.37", "H147": "B146 1.20"}, "loewdin_charges_e": {"Si10": -0.12, "Si15": 0.35, "B146": -0.56, "H147": 0.09, "mean of all atoms": 0.04}, "gap_eV": {"r²SCAN+rVV10": 0.3, "HSE06-D3(BJ)": 0.62}, "band_edges_from_the_vacuum_eV": {"r²SCAN+rVV10": {"highest_filled": -5.14, "lowest_empty": -4.84}, "HSE06-D3(BJ)": {"highest_filled": -5.27, "lowest_empty": -4.66}}}, {"state": "the path's start", "is": "a minimum", "energy_eV": 0.09, "lengths_Å": {"H147–Si10": 3.97, "B146–Si15": 3.06, "B146–H147": 1.2}}, {"state": "the saddle", "is": "a saddle", "energy_eV": 1.88, "lengths_Å": {"H147–Si10": 1.71, "B146–Si15": 3.78, "B146–H147": 1.9}, "angles_deg": {"B146–H147–Si10": 156, "H147–B146–Si15": 136}, "imaginary_wavenumber_per_cm": 1126, "stiff_vibrations_per_cm": [2641], "bonded_neighbours_Å": {"Si10": "H147 1.71, Si26 2.34, Si22 2.37, Si9 2.57", "Si15": "Si16 2.29, Si31 2.34, Si27 2.35", "B146": "H148 1.19, Si11 1.93, Si27 2.29", "H147": "Si10 1.71"}, "loewdin_charges_e": {"Si10": 0.11, "Si15": 0.17, "B146": -0.37, "H147": -0.02, "mean of all atoms": 0.04}, "moments_muB": {"cell": 2.0, "Si9": 0.61, "Si4": -0.43, "Si3": 0.43, "B146": 0.3}, "gap_eV": {"r²SCAN+rVV10": 0.58, "HSE06-D3(BJ)": 0.86}, "dipole_e_Å": -0.16}, {"state": "the path's end", "is": "a minimum", "energy_eV": -0.74, "lengths_Å": {"H147–Si10": 1.49, "B146–Si15": 2.0, "B146–H147": 4.74}, "stiff_vibrations_per_cm": [2169, 2565], "bonded_neighbours_Å": {"Si10": "H147 1.49, Si26 2.38, Si22 2.38, Si9 2.40", "Si15": "B146 2.00, Si16 2.37, Si31 2.44, Si27 2.45", "B146": "H148 1.20, Si15 2.00, Si11 2.01, Si27 2.12", "H147": "Si10 1.49"}, "loewdin_charges_e": {"Si10": 0.17, "Si15": 0.24, "B146": -0.57, "H147": -0.04, "mean of all atoms": 0.04}, "moments_muB": {"cell": 2.0, "Si9": 0.57, "Si16": 0.54, "Si7": 0.41, "Si8": -0.38}, "gap_eV": {"r²SCAN+rVV10": 0.56, "HSE06-D3(BJ)": 0.85}, "dipole_e_Å": -0.14}]}, "structures": {"about": "Positions in Å of the reacting groups and the atoms that hold them, with the vacuum along +z. The slab is periodic in its plane, so two bonded atoms may be printed a cell apart. The minima and saddles are r²SCAN+rVV10's.", "the path's start": "Si9 0.78 7.97 14.69; Si10 3.18 7.91 14.72; Si11 8.77 7.88 14.82; Si15 8.99 11.87 14.31; Si16 11.22 11.84 14.99; Si22 3.86 5.94 13.61; Si26 3.87 9.86 13.59; Si27 8.02 9.89 13.52; Si31 8.00 13.89 13.61; B146 7.88 9.38 15.69; H147 6.68 9.44 15.79; H148 8.58 10.09 16.37", "the saddle": "Si9 1.10 7.97 14.81; Si10 3.67 7.95 14.73; Si11 8.52 7.75 14.82; Si15 8.90 11.86 14.29; Si16 11.11 11.84 14.88; Si22 3.91 5.91 13.56; Si26 3.86 9.90 13.45; Si27 7.87 9.86 13.61; Si31 8.00 13.90 13.59; B146 7.03 8.79 15.46; H147 5.22 8.20 15.42; H148 6.81 9.66 16.23", "the path's end": "Si9 0.80 7.96 14.71; Si10 3.20 7.91 14.78; Si11 8.76 8.16 14.83; Si15 8.78 11.62 14.83; Si16 11.14 11.82 14.66; Si22 3.84 5.93 13.61; Si26 3.87 9.85 13.57; Si27 8.02 9.88 13.28; Si31 8.02 13.66 13.73; B146 7.94 9.90 15.40; H147 3.69 7.95 16.18; H148 6.77 9.91 15.66"}, "notes_on_the_results": {"doubts": ["As relaxed, the surface differs from the surface as it was built and described: it has gained 1 Si–B bond.", "In at least one state a bare dimer is flat, with opposed spins, where the clean face's are buckled. ", "The total spin changes between the path's start and the saddle. The crossing between the spin states wasn't calculated, and may lie higher or slow the step.", "The single point of the path's start has a force of 0.41 eV/Å, where the run that made its structure had 0.02.", "The program warned of the electronic state or energy of the path's end (unconfirmed state)."]}, "run_times": ["relaxations with the learned potential PET-MAD and D3(BJ) (148 atoms): 177 s on 8 vCPUs (Intel Xeon).", "r²SCAN+rVV10 relaxation in our DFT code, with the learned potential PET-MAD choosing the steps, 15 runs (148 atoms): 123 to 933 s each on 16 vCPUs (AMD EPYC, Intel Xeon).", "r²SCAN+rVV10 single point in our DFT code, with a search for lower electronic states, 23 runs (148 atoms): 149 to 2,120 s each on 16 vCPUs (AMD EPYC, Intel Xeon).", "search for the step's paths with the learned potential PET-MAD and D3(BJ) (148 atoms): 7,024 s on 16 vCPUs (Intel Xeon).", "r²SCAN+rVV10 search for saddles and their ends in our DFT code, with the learned potential PET-MAD choosing the steps, 2 runs (148 atoms): 2,235 to 2,257 s each on 16 vCPUs (AMD EPYC).", "rev-vdW-DF2 single point in our DFT code, with a search for lower electronic states (148 atoms): 66 s on 16 vCPUs (AMD EPYC).", "RPBE single point in our DFT code, with a search for lower electronic states (148 atoms): 286 s on 16 vCPUs (Intel Xeon).", "HSE06-D3(BJ) single point in our DFT code, with a search for lower electronic states (148 atoms): 1,892 s on 16 vCPUs (Intel Xeon).", "rev-vdW-DF2 single points on 2 structures in our DFT code, with a search for lower electronic states (148 atoms): 1,190 s on 16 vCPUs (Intel Xeon).", "RPBE single points on 2 structures in our DFT code, with a search for lower electronic states (148 atoms): 523 s on 16 vCPUs (AMD EPYC).", "HSE06-D3(BJ) single points on 2 structures in our DFT code, with a search for lower electronic states (148 atoms): 5,041 s on 16 vCPUs (Intel Xeon).", "r²SCAN+rVV10 force constants by finite differences in our DFT code, 3 runs (148 atoms): 813 to 4,160 s each on 16 vCPUs (AMD EPYC).", "search for the lowest product with the learned potential PET-MAD and D3(BJ) (148 atoms): 764 s on 16 vCPUs (AMD EPYC)."]}